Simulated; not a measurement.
{"formula": "InGa14Al", "space_group": "Amm2", "property": "electric field gradients and quadrupole couplings", "method": {"name": "r²SCAN", "program": "dft", "known_error": "In our tests on 74 crystals, 83 quadrupole couplings of various elements lay typically 10% from the measured ones, and within 25% four times in five, though small ones can be far off."}, "notes": ["The gradients are for atoms at rest. Vzz is the tensor's principal value of largest size. A coupling is the size of eQVzz/h, for the isotope's tabulated quadrupole moment Q (Stone, IAEA, INDC(NDS)-0833, 2021). A site's number counts its element's sites in the structure's order.", "Spin–orbit coupling is left out, which can move the gradients at and beside In. In our tests it moved some heavy elements' by next to nothing, and Bi's in Bi₂Se₃ by over half."], "caution": "Some of these results are doubtful; see the notes after them.", "values": {"sites": {"In": {"Vzz_1e21_V_per_m2": 4.88, "asymmetry": 0.28, "isotope": "115In", "quadrupole_coupling_size_MHz": 91.1, "highest_NQR_line_MHz": 15.1}, "Ga1": {"Vzz_1e21_V_per_m2": 2.31, "asymmetry": 0.44, "isotope": "69Ga", "quadrupole_coupling_size_MHz": 9.57, "highest_NQR_line_MHz": 4.94}, "Ga2": {"Vzz_1e21_V_per_m2": -2.85, "asymmetry": 0.84, "isotope": "69Ga", "quadrupole_coupling_size_MHz": 11.8, "highest_NQR_line_MHz": 6.55}, "Ga3": {"Vzz_1e21_V_per_m2": 3.64, "asymmetry": 0.17, "isotope": "69Ga", "quadrupole_coupling_size_MHz": 15.1, "highest_NQR_line_MHz": 7.57}, "Ga4": {"Vzz_1e21_V_per_m2": 2.29, "asymmetry": 0.61, "isotope": "69Ga", "quadrupole_coupling_size_MHz": 9.48, "highest_NQR_line_MHz": 5.02}, "Ga5": {"Vzz_1e21_V_per_m2": 1.27, "asymmetry": 0.1, "isotope": "69Ga", "quadrupole_coupling_size_MHz": 5.27, "highest_NQR_line_MHz": 2.64}, "Ga6": {"Vzz_1e21_V_per_m2": -2.69, "asymmetry": 0.47, "isotope": "69Ga", "quadrupole_coupling_size_MHz": 11.1, "highest_NQR_line_MHz": 5.77}, "Ga7": {"Vzz_1e21_V_per_m2": 1.43, "asymmetry": 0.45, "isotope": "69Ga", "quadrupole_coupling_size_MHz": 5.93, "highest_NQR_line_MHz": 3.06}, "Ga8": {"Vzz_1e21_V_per_m2": 1.73, "asymmetry": 0.45, "isotope": "69Ga", "quadrupole_coupling_size_MHz": 7.16, "highest_NQR_line_MHz": 3.7}, "Al": {"Vzz_1e21_V_per_m2": 0.55, "asymmetry": 0.27, "Vzz_axis": "along b", "isotope": "27Al", "quadrupole_coupling_size_MHz": 1.94, "highest_NQR_line_MHz": 0.573}}}, "structure": {"cell": {"a": 5.754, "b": 8.903, "c": 11.417}, "sites": [["In", "2a", 0, 0, 0], ["Ga", "2a", 0, 0, 0.254], ["Ga", "2a", 0, 0, 0.4953], ["Ga", "2b", 0.5, 0, -0.0007], ["Ga", "2b", 0.5, 0, 0.2402], ["Ga", "2b", 0.5, 0, 0.4886], ["Ga", "2b", 0.5, 0, 0.7522], ["Ga", "8f", 0.2519, 0.247, 0.3634], ["Ga", "8f", 0.2549, 0.2349, 0.6179], ["Al", "2a", 0, 0, 0.7404]], "relaxed_in": "r²SCAN", "starting_structure": "a calculated one from the Alexandria database"}, "ground_state": {"method": "r²SCAN", "program": "dft", "energy_above_hull_meV_per_atom": 141, "magnetic_order": "none"}, "notes_on_the_results": {"notes": ["At Al, a coarser mesh of k-points changes the gradient by 13%.", "By Löwdin's projections, Al's p orbital along the axis of Vzz holds 0.57 electrons, and the two across it 0.61 each on average. These counts move charge from anions to cations, so they compare only between sites with like neighbours, and to about 0.03 electron. In our tests an imbalance of under 0.2 electron followed the gradient poorly.", "At In, Ga1, Ga2, Ga3, Ga4, Ga5, Ga6, Ga7 and Ga8, a coarser mesh of k-points may change the gradient by up to a quarter, or by 0.04 × 10²¹ V/m² where it is small.", "Where the asymmetry is near 1, Vzz's sign and axis say little."]}, "run_times": {"this_property": ["r²SCAN single point with electric field gradients, 2 runs (16 atoms): 18 s (288 k-points) and 32 s (648 k-points) on 16 vCPUs (AMD EPYC).", "r²SCAN single point (16 atoms, 720 k-points): 77 s on 16 vCPUs (Intel Xeon).", "Together these used 34 vCPU-minutes."]}}